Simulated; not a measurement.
{"series": "Ions by the loss of NHtBu from P(NHtBu)X2, in the gas", "what_changes": "the ligand X", "about": "These values are gathered from the members' own records, and the series may have further members that aren't given here. A pair of members is compared in the methods that have both. The methods disagree on it if two put it in opposite orders, each by more than any stated margin, and it's otherwise too close to tell if one is within that margin. Signs are counted likewise. A percentage is null where the mean size is within the margin. Agreement between methods doesn't show that they're right.", "quantities": [{"quantity": "the threshold at 0 K of dissociative attachment, with the electron on what is lost, in eV", "methods_and_checks": ["A threshold is the least energy that an electron has to bring for the parts at rest, with no barrier or resonance calculated, and a negative one means that the step gives out energy. Single points in PySCF, in a triple-zeta basis with diffuse functions (quadruple zeta for CCSD(T)), on ωB97X-D3(BJ) structures, with a shared spin–orbit shift and, unless the value is vertical, zero-point energy. A member may never have been made. Each ion has the lowest form that any start reached. Other isomers weren't searched for, and may lie lower. Thresholds of attachment aren't checked against measurements."], "members": [{"member": "e⁻ + PH2(NHtBu) → PH2 + NHtBu⁻ (X = H)", "ωB97M-V": 2.36, "PBE0-D3(BJ)": 2.34, "r²SCAN-D4": 2.13, "B2GP-PLYP-D3(BJ)": 2.29, "CCSD(T)": 2.23}, {"member": "e⁻ + PMe2(NHtBu) → PMe2 + NHtBu⁻ (X = Me)", "ωB97M-V": 2.55, "PBE0-D3(BJ)": 2.49, "r²SCAN-D4": 2.29, "B2GP-PLYP-D3(BJ)": 2.47, "CCSD(T)": 2.45}, {"member": "e⁻ + PCl2(NHtBu) → PCl2 + NHtBu⁻ (X = Cl)", "ωB97M-V": 2.62, "PBE0-D3(BJ)": 2.57, "r²SCAN-D4": 2.39, "B2GP-PLYP-D3(BJ)": 2.56, "CCSD(T)": 2.52}], "agreement": {"margin": 0.05, "all methods": {"on_each_member's_sign": {"agree": 3, "disagree": 0}, "on_each_pair's_order": {"agree": 3, "disagree": 0}}, "PBE0-D3(BJ) against ωB97M-V": {"on_each_member's_sign": {"agree": 3, "disagree": 0}, "on_each_pair's_order": {"agree": 3, "disagree": 0}, "mean_difference": -0.0433, "mean_absolute_difference_as_percent_of_the_mean_size": 1.7, "mean_absolute_difference_in_changes_between_members_as_percent_of_their_mean_size": 15.4}, "r²SCAN-D4 against ωB97M-V": {"on_each_member's_sign": {"agree": 3, "disagree": 0}, "on_each_pair's_order": {"agree": 3, "disagree": 0}, "mean_difference": -0.24, "mean_absolute_difference_as_percent_of_the_mean_size": 9.6, "mean_absolute_difference_in_changes_between_members_as_percent_of_their_mean_size": 11.5}, "B2GP-PLYP-D3(BJ) against ωB97M-V": {"on_each_member's_sign": {"agree": 3, "disagree": 0}, "on_each_pair's_order": {"agree": 3, "disagree": 0}, "mean_difference": -0.07, "mean_absolute_difference_as_percent_of_the_mean_size": 2.8, "mean_absolute_difference_in_changes_between_members_as_percent_of_their_mean_size": 7.7}, "CCSD(T) against ωB97M-V": {"on_each_member's_sign": {"agree": 3, "disagree": 0}, "on_each_pair's_order": {"agree": 3, "disagree": 0}, "mean_difference": -0.11, "mean_absolute_difference_as_percent_of_the_mean_size": 4.4, "mean_absolute_difference_in_changes_between_members_as_percent_of_their_mean_size": 11.5}}}, {"quantity": "the threshold at 0 K of dissociative ionisation, in eV", "methods_and_checks": ["A threshold is the least energy that an electron has to bring for the parts at rest, with no barrier or resonance calculated, and a negative one means that the step gives out energy. Single points in PySCF, in a triple-zeta basis with diffuse functions (quadruple zeta for CCSD(T)), on ωB97X-D3(BJ) structures, with a shared spin–orbit shift and, unless the value is vertical, zero-point energy. A member may never have been made. Each ion has the lowest form that any start reached. Other isomers weren't searched for, and may lie lower. The check that follows covers only the members that are marked as within it. On 16 measured thresholds of dissociative ionisation (of halomethanes, three hydrides and three carbonyls), ωB97M-V is off by a mean of 0.25 eV (2.1%), which passes the limit of 3% that was set beforehand, as do its trends."], "members": [{"member": "e⁻ + PH2(NHtBu) → PH2⁺ + NHtBu + 2 e⁻ (X = H)", "ωB97M-V": 12.78, "PBE0-D3(BJ)": 12.94, "r²SCAN-D4": 12.92, "B2GP-PLYP-D3(BJ)": 12.81, "CCSD(T)": 12.83}, {"member": "e⁻ + PMe2(NHtBu) → PMe2⁺ + NHtBu + 2 e⁻ (X = Me)", "ωB97M-V": 11.05, "PBE0-D3(BJ)": 11.07, "r²SCAN-D4": 10.96, "B2GP-PLYP-D3(BJ)": 11.11, "CCSD(T)": 11.21}, {"member": "e⁻ + PCl2(NHtBu) → PCl2⁺ + NHtBu + 2 e⁻ (X = Cl)", "ωB97M-V": 11.85, "PBE0-D3(BJ)": 11.88, "r²SCAN-D4": 11.72, "B2GP-PLYP-D3(BJ)": 11.89, "CCSD(T)": 11.92}], "agreement": {"margin": 0.05, "all methods": {"on_each_member's_sign": {"agree": 3, "disagree": 0}, "on_each_pair's_order": {"agree": 3, "disagree": 0}}, "PBE0-D3(BJ) against ωB97M-V": {"on_each_member's_sign": {"agree": 3, "disagree": 0}, "on_each_pair's_order": {"agree": 3, "disagree": 0}, "mean_difference": 0.07, "mean_absolute_difference_as_percent_of_the_mean_size": 0.6, "mean_absolute_difference_in_changes_between_members_as_percent_of_their_mean_size": 8.1}, "r²SCAN-D4 against ωB97M-V": {"on_each_member's_sign": {"agree": 3, "disagree": 0}, "on_each_pair's_order": {"agree": 3, "disagree": 0}, "mean_difference": -0.0267, "mean_absolute_difference_as_percent_of_the_mean_size": 1.0, "mean_absolute_difference_in_changes_between_members_as_percent_of_their_mean_size": 15.6}, "B2GP-PLYP-D3(BJ) against ωB97M-V": {"on_each_member's_sign": {"agree": 3, "disagree": 0}, "on_each_pair's_order": {"agree": 3, "disagree": 0}, "mean_difference": 0.0433, "mean_absolute_difference_as_percent_of_the_mean_size": 0.4, "mean_absolute_difference_in_changes_between_members_as_percent_of_their_mean_size": 1.7}, "CCSD(T) against ωB97M-V": {"on_each_member's_sign": {"agree": 3, "disagree": 0}, "on_each_pair's_order": {"agree": 3, "disagree": 0}, "mean_difference": 0.0933, "mean_absolute_difference_as_percent_of_the_mean_size": 0.8, "mean_absolute_difference_in_changes_between_members_as_percent_of_their_mean_size": 6.4}}}, {"quantity": "the threshold at 0 K of dissociative attachment, with the electron on what remains, in eV", "methods_and_checks": ["A threshold is the least energy that an electron has to bring for the parts at rest, with no barrier or resonance calculated, and a negative one means that the step gives out energy. Single points in PySCF, in a triple-zeta basis with diffuse functions (quadruple zeta for CCSD(T)), on ωB97X-D3(BJ) structures, with a shared spin–orbit shift and, unless the value is vertical, zero-point energy. A member may never have been made. Each ion has the lowest form that any start reached. Other isomers weren't searched for, and may lie lower. Thresholds of attachment aren't checked against measurements."], "members": [{"member": "e⁻ + PH2(NHtBu) → PH2⁻ + NHtBu (X = H)", "ωB97M-V": 1.87, "PBE0-D3(BJ)": 1.81, "r²SCAN-D4": 1.64, "B2GP-PLYP-D3(BJ)": 1.9, "CCSD(T)": 1.82}, {"member": "e⁻ + PMe2(NHtBu) → PMe2⁻ + NHtBu (X = Me)", "ωB97M-V": 2.68, "PBE0-D3(BJ)": 2.62, "r²SCAN-D4": 2.47, "B2GP-PLYP-D3(BJ)": 2.68, "CCSD(T)": 2.63}, {"member": "e⁻ + PCl2(NHtBu) → PCl2⁻ + NHtBu (X = Cl)", "ωB97M-V": 1.73, "PBE0-D3(BJ)": 1.71, "r²SCAN-D4": 1.61, "B2GP-PLYP-D3(BJ)": 1.76, "CCSD(T)": 1.7}], "agreement": {"margin": 0.05, "all methods": {"on_each_member's_sign": {"agree": 3, "disagree": 0}, "on_each_pair's_order": {"agree": 2, "disagree": 0, "too_close_to_tell": 1}}, "PBE0-D3(BJ) against ωB97M-V": {"on_each_member's_sign": {"agree": 3, "disagree": 0}, "on_each_pair's_order": {"agree": 3, "disagree": 0}, "mean_difference": -0.0467, "mean_absolute_difference_as_percent_of_the_mean_size": 2.2, "mean_absolute_difference_in_changes_between_members_as_percent_of_their_mean_size": 4.2}, "r²SCAN-D4 against ωB97M-V": {"on_each_member's_sign": {"agree": 3, "disagree": 0}, "on_each_pair's_order": {"agree": 2, "disagree": 0, "too_close_to_tell": 1}, "mean_difference": -0.187, "mean_absolute_difference_as_percent_of_the_mean_size": 8.9, "mean_absolute_difference_in_changes_between_members_as_percent_of_their_mean_size": 11.6}, "B2GP-PLYP-D3(BJ) against ωB97M-V": {"on_each_member's_sign": {"agree": 3, "disagree": 0}, "on_each_pair's_order": {"agree": 3, "disagree": 0}, "mean_difference": 0.02, "mean_absolute_difference_as_percent_of_the_mean_size": 1.0, "mean_absolute_difference_in_changes_between_members_as_percent_of_their_mean_size": 3.2}, "CCSD(T) against ωB97M-V": {"on_each_member's_sign": {"agree": 3, "disagree": 0}, "on_each_pair's_order": {"agree": 3, "disagree": 0}, "mean_difference": -0.0433, "mean_absolute_difference_as_percent_of_the_mean_size": 2.1, "mean_absolute_difference_in_changes_between_members_as_percent_of_their_mean_size": 2.1}}}]}